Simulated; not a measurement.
{"formula": "Y2Ni6Ge3", "space_group": "P-62m", "property": "relaxed structure and formation energy", "method": {"name": "r²SCAN", "program": "dft", "known_error": "On magnetic metals in our tests, it missed measured formation enthalpies by 0.08 eV per atom and volumes by 2% on average. Its competing phases and elements may have used any of our builds. Put on one zero, their energies agreed within 0.13 meV per atom in nine of ten, but about one magnetic run in fifty ended in another state."}, "notes": ["A learned potential took the relaxation's first steps, and DFT finished it. No distortion of lower symmetry was looked for, except any that an order of spins or orbitals brings, so the crystal may be unstable against one.", "The hull is built from a list of measured and predicted phases of these elements, in the same method. Most of those were relaxed by a learned potential and then loosely by DFT, which in a few left the potential's cell as it was.", "In our tests the cohesive energies of 22 transition metals missed by 0.4 eV per atom on average, and a compound carries its elements' errors in proportion.", "The states at the Fermi level are averaged over about 0.1 eV.", "A label such as Ni1 counts that element's sites, in the structure's order.", "The formation energy is relative to hcp Y (ferromagnetic in r²SCAN, unlike the real metal; the moments lower that metal by about 40 meV per Y atom), ferromagnetic fcc Ni and diamond Ge.", "Our list of phases has no other structure of this formula, so none was compared."], "caution": "Some of these results are doubtful; see the notes after them.", "values": {"formation_energy_eV_per_atom": -0.499, "energy_above_hull_meV_per_atom": 90, "cohesive_energy_eV_per_atom": 4.84, "band_gap_eV": 0.0, "states_at_fermi_level_per_eV_per_atom": 0.59, "unenhanced_sommerfeld_coefficient_mJ_per_K2_per_mol_of_atoms": 1.39, "density_g_per_cm3": 7.48, "volume_Å3_per_atom": 15.1, "magnetic_order": "antiferromagnetic", "kind_of_order_is_decided_in_this_method": false, "net_moment_μB_per_formula_unit": 0.0, "dimensions_of_bonding": 3, "is_polar": false, "nearest_neighbours_Å": {"Ni–Ge": 2.34, "Ni–Ni": 2.36, "Y–Ni": 2.9}, "neighbours": {"Y": "9 Ni (3 at 2.90 and 6 at 3.21 Å) and 6 Ge at 2.95 Å", "Ni1": "6 Ni (2 at 2.36 and 4 at 2.64 Å), 2 Ge at 2.36 Å and 2 Y at 2.90 Å", "Ni2": "3 Ge (2 at 2.34 and 1 at 2.38 Å), 4 Ni at 2.64 Å and 4 Y at 3.21 Å", "Ge": "5 Ni (2 at 2.34, 2 at 2.36 and 1 at 2.38 Å) and 4 Y at 2.95 Å"}, "shortest_distances_of_other_pairs_Å": {"Ge–Ge": 3.76, "Y–Y": 4.0}, "lowest_mixture_of_other_formulas": [{"formula": "YNi3Ge2", "space_group": "C2/m", "share_of_atoms": 0.545, "formation_energy_eV_per_atom": -0.621, "structure_is_from": "Alexandria"}, {"formula": "YNi4Ge", "space_group": "Cmmm", "share_of_atoms": 0.364, "formation_energy_eV_per_atom": -0.48, "structure_is_by_analogy": true}, {"formula": "YNiGe", "space_group": "Pnma", "share_of_atoms": 0.091, "formation_energy_eV_per_atom": -0.831, "structure_is_from": "the Materials Project"}], "energy_above_that_mixture_meV_per_atom": 90}, "structure": {"cell": {"a": 6.92, "c": 4.006}, "sites": [["Y", "2c", "1/3", "2/3", 0], ["Ni", "3f", 0.1967, 0, 0], ["Ni", "3g", 0.7206, 0, 0.5], ["Ge", "3g", 0.3767, 0, 0.5]], "relaxed_in": "r²SCAN", "before_relaxation": {"source": "a calculated one from the Alexandria database", "space_group": "P-62m", "cell": {"a": 6.97, "c": 4.047}, "sites": [["Y", "2c", "1/3", "2/3", 0], ["Ni", "3f", 0.1988, 0, 0], ["Ni", "3g", 0.7242, 0, 0.5], ["Ge", "3g", 0.3803, 0, 0.5]]}}, "notes_on_the_results": {"notes": ["The magnetic order is undecided, since the lowest states are too close to rank with confidence. Only some starts reach its moments, and DFT often gives such a metal moments that the real one lacks, so this one's may not be real."]}, "run_times": {"relaxation_and_ground_state": ["The learned potential PET-OMat, first guess at the structure, which DFT may not use (11 atoms): 13 s on 4 vCPUs (AMD EPYC).", "r²SCAN single point, 11 runs (11 atoms): from 14 s (225 k-points, light settings) to 66 s (588 k-points, spin-polarised) on 4 vCPUs (Intel Xeon), summing to 7.8 min.", "r²SCAN single point, 6 runs (spin-polarised): from 26 s (11 atoms, 768 k-points) to 1.9 min (22 atoms, 384 k-points) on 16 vCPUs, summing to 6.7 min.", "r²SCAN relaxation, 2 runs (11 atoms, 270 k-points, spin-polarised, 5 steps): 30 to 48 s each on 16 vCPUs (Intel Xeon).", "r²SCAN single point with band energies (22 atoms, 384 k-points, bands at 147 k-points, spin-polarised): 3.6 min on 16 vCPUs (Intel Xeon).", "Together these used 3.6 vCPU-hours."]}}